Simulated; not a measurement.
{"formula": "Li2SiO3", "space_group": "Cmc2_1", "property": "the cohesive energy", "method": {"name": "diffusion Monte Carlo on cohesion, starting from the crystal as relaxed in r²SCAN", "program": "QMCPACK 4.4.0; Quantum ESPRESSO 7.5", "as_run": ["QMCPACK calculated the energy by diffusion Monte Carlo, with the nodes of LDA's orbitals, for the structure that r²SCAN relaxed, and moved no atom."], "by_quantity": ["cohesive energy: diffusion Monte Carlo"], "in_general": "Fixed-node diffusion Monte Carlo on LDA's orbitals with ccECP pseudopotentials, extrapolated from two supercells and two time steps, without vibrations or spin–orbit coupling. In our tests this set-up missed twelve simple crystals' measurements without zero-point energy (Goldzak et al., 2022) by 0.05 eV per atom on average and 0.12 at most. r²SCAN's average was 0.06. This set-up missed some compounds of Ti or later groups' metals by up to 0.8. Quantum ESPRESSO gives the crystal's orbitals and size corrections, and QMCPACK its energy. The free atoms are QMCPACK's on PySCF's orbitals, or PySCF's alone for H, Li, Be, Na and Mg. Our own scripts extrapolate the energies.", "caveats": ["The error is that of the walks' statistics and of the extrapolation from two supercells to an endless crystal, with an allowance for the fixed nodes and the pseudopotentials. That allowance, 0.06 eV per atom, mostly cancels between two forms of one formula. But a run scatters by about 0.02, or about its statistical error where that is larger, and such scatter doesn't cancel."]}, "notes": ["QMCPACK calculated the energy by diffusion Monte Carlo, with the nodes of LDA's orbitals, for the structure that r²SCAN relaxed, and moved no atom.", "The error is that of the walks' statistics and of the extrapolation from two supercells to an endless crystal, with an allowance for the fixed nodes and the pseudopotentials. That allowance, 0.06 eV per atom, mostly cancels between two forms of one formula. But a run scatters by about 0.02, or about its statistical error where that is larger, and such scatter doesn't cancel. The statistical error is a chosen aim, which longer walks would lower."], "values": {"cohesive_energy_by_diffusion_Monte_Carlo_in_eV_per_atom": 5.49, "correction_by_diffusion_Monte_Carlo_to_the_cohesive_energy_in_eV_per_atom": 0.03}, "structure": {"cell": {"a": 9.354, "b": 5.364, "c": 4.665}, "sites": [["Li", "8b", 0.1741, 0.1562, 0], ["Si", "4a", 0, 0.3282, 0.4959], ["O", "4a", 0, 0.3844, 0.8503], ["O", "8b", 0.1452, 0.1902, 0.4127]], "relaxed_in": "r²SCAN", "starting_structure": "a measured one from the Crystallography Open Database"}, "notes_on_the_results": {"notes": ["Cohesive energy by diffusion Monte Carlo: 5.49 ± 0.07 eV per atom, from free atoms with the same pseudopotentials, without zero-point motion.", "r²SCAN itself gives 5.46 eV per atom, so the correction by diffusion Monte Carlo is 0.03 ± 0.07.", "The walks were in supercells of 12 and 72 atoms at a time step of 0.025 Ha⁻¹, and in the smaller at 0.05 too. Their cohesive energies were first corrected in LDA, by −0.040 and −0.001 eV per atom for their k-points, and by −0.537 and −0.090 for their size, after Kwee, Zhang and Krakauer (2008). The extrapolation to an endless crystal then changes the larger's by +0.026, and that to no time step by −0.051. The walks' statistics alone give an error of 0.015."], "on_the_method": {"uncertainty_of_the_calculation": {"cohesive energy": "0.07 eV per atom"}}}, "run_times": {"this_calculation": ["Quantum ESPRESSO, LDA ground states without and with the KZK finite-size correction (12 atoms, 4×4×4 k-mesh, 420 Ry cutoff): 1.9 min on 16 vCPUs (AMD EPYC)."]}}